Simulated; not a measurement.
{"formula": "C8H8N4O2S", "space_group": "Cc", "property": "band gap under pressure", "method": {"name": "r²SCAN+rVV10, from cells of slightly less and more volume with the shape and atoms relaxed, at 0 K", "program": "dft", "known_error": "In our tests of r²SCAN on nine mostly stiff crystals without moments, the gap's dE/d ln V was on average 1.0 eV from the measured one and its dE/dP 7 meV per GPa, though a soft crystal's error per GPa can be many times that."}, "notes": ["Its molecules, chains or layers are only weakly bound to one another, so the modulus, and any slope per GPa, is rough.", "The remaining notes are on the crystal's structure and ground state.", "In a crystal of molecules, the gap in r²SCAN+rVV10 was typically 35 to 45% narrower than by G₀W₀ in our tests."], "structure": {"cell": {"a": 22.81, "b": 4.97, "c": 8.725, "beta": 111.26}, "sites": [["C", "4a", 0, 0.0343, 0], ["C", "4a", 0.0067, 0.4228, 0.176], ["C", "4a", 0.061, 0.0835, 1.0081], ["C", "4a", 0.0679, 0.4667, 0.1843], ["C", "4a", 0.0948, 0.299, 0.0999], ["C", "4a", 0.2819, 0.2059, 0.4208], ["C", "4a", 0.3424, 0.2138, 0.3954], ["C", "4a", 0.4735, 0.294, 0.5833], ["H", "4a", 0.0826, 0.0491, 0.4451], ["H", "4a", 0.0948, 0.3685, 0.7576], ["H", "4a", 0.1422, 0.3368, 0.105], ["H", "4a", 0.2613, 0.2199, 0.942], ["H", "4a", 0.3414, 0.3409, 0.2926], ["H", "4a", 0.3595, 0.0136, 0.3833], ["H", "4a", 0.4735, 0.3636, 0.9333], ["H", "4a", 0.485, 0.0517, 0.2403], ["O", "4a", 0.3889, 0.2279, 0.7171], ["O", "4a", 0.3875, 0.3469, 0.0672], ["N", "4a", 0.2034, 0.0632, 0.4844], ["N", "4a", 0.2024, 0.3229, 0.481], ["N", "4a", 0.2504, 0.4186, 0.4412], ["N", "4a", 0.2531, 0.0137, 0.9477], ["S", "4a", 0.3977, 0.3653, 0.5807]], "relaxed_in": "r²SCAN+rVV10", "starting_structure": "a measured one from the Crystallography Open Database"}, "values": {"gap_slope_with_pressure_meV_per_GPa": -236, "gap_slope_with_log_volume_eV": 1.64, "least_direct_gap_slope_with_log_volume_eV": 1.72, "hydrostatic_bulk_modulus_GPa": 6.9}, "ground_state": {"method": "r²SCAN+rVV10", "program": "dft", "energy_above_hull_meV_per_atom": 304, "band_gap_eV": 4.01, "magnetic_order": "none"}, "notes_on_the_results": {"notes": ["With 2% less and more volume (steps of 0.02 in ln V), and the shape and atoms relaxed, the pressure changes by +0.16 and −0.12 GPa, which is a bulk modulus of 6.9 GPa. Each 1% of volume changes a by 0.14%, b by 0.05% and c by 0.46%, and the angles too.", "The r²SCAN+rVV10 gap changes by −33 meV when squeezed and by +33 meV when stretched, so dE/d ln V is 1.64 eV and dE/dP is −235.5 meV per GPa.", "The least direct gap changes by −35 meV when squeezed and by +34 meV when stretched, so its dE/d ln V is 1.72 eV and its dE/dP is −248.3 meV per GPa.", "The remaining notes are on the crystal's structure and ground state.", "Its volume ends 9% smaller than in the measured structure from which it began. The calculation leaves out thermal and zero-point expansion."]}, "run_times": {"this_property": ["r²SCAN+rVV10 relaxation in a fixed cell, 7 runs (46 atoms, 96 k-points): from 29 s (2 steps) to 2.2 min (10 steps) on 16 vCPUs, summing to 7.0 min.", "r²SCAN+rVV10 single point with band energies, 3 runs (46 atoms, 24 k-points, bands at 34 k-points): 13 to 19 s each on 16 vCPUs (AMD EPYC), summing to 45 s.", "Together these used 2.1 vCPU-hours."]}}